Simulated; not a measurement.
{"formula": "LaPd3In2", "space_group": "Pnma", "property": "electric field gradients and quadrupole couplings", "method": {"name": "r²SCAN", "program": "our DFT code", "known_error": "In our tests on 74 crystals, 83 quadrupole couplings of various elements lay typically 10% from the measured ones, and within 25% four times in five, though small ones can be far off."}, "notes": ["The gradients are for atoms at rest. Vzz is the tensor's principal value of largest size. A coupling is the size of eQVzz/h, for the isotope's tabulated quadrupole moment Q (Stone, IAEA, INDC(NDS)-0833, 2021). A site's number counts its element's sites in the structure's order.", "Spin–orbit coupling is left out, which can move the gradients at and beside In. In our tests it moved some heavy elements' by next to nothing, and Bi's in Bi₂Se₃ by over half."], "caution": "Some of these results are doubtful; see the notes after them.", "structure": {"cell": {"a": 10.329, "b": 4.677, "c": 10.012}, "sites": [["La", "4c", 0.2317, 0.25, 0.0578], ["Pd", "4c", 0.1171, 0.25, 0.3567], ["Pd", "4c", 0.2432, 0.25, 0.7647], ["Pd", "4c", 0.4757, 0.25, 0.6069], ["In", "4c", 0.0157, 0.25, 0.6185], ["In", "4c", 0.3947, 0.25, 0.3435]], "relaxed_in": "r²SCAN", "starting_structure": "a guess, made by putting other elements into another crystal's structure, and relaxing or resizing it with learned potentials"}, "values": {"sites": {"La": {"Vzz_1e21_V_per_m2": 3.47, "asymmetry": 0.71, "isotope": "139La", "quadrupole_coupling_size_MHz": 17.3, "highest_NQR_line_MHz": 3.51}, "Pd1": {"Vzz_1e21_V_per_m2": 6.62, "asymmetry": 0.16, "isotope": "105Pd", "quadrupole_coupling_size_MHz": 106, "highest_NQR_line_MHz": 31.6}, "Pd2": {"Vzz_1e21_V_per_m2": 12.7, "asymmetry": 0.18, "isotope": "105Pd", "quadrupole_coupling_size_MHz": 202, "highest_NQR_line_MHz": 60.3}, "Pd3": {"Vzz_1e21_V_per_m2": -1.36, "asymmetry": 0.33, "isotope": "105Pd", "quadrupole_coupling_size_MHz": 21.7, "highest_NQR_line_MHz": 6.37}, "In1": {"Vzz_1e21_V_per_m2": -5.41, "asymmetry": 0.09, "Vzz_axis": "towards a neighbouring Pd", "isotope": "115In", "quadrupole_coupling_size_MHz": 101, "highest_NQR_line_MHz": 16.8}, "In2": {"Vzz_1e21_V_per_m2": 11.4, "asymmetry": 0.35, "Vzz_axis": "at 84° to its shortest bond (to Pd)", "isotope": "115In", "quadrupole_coupling_size_MHz": 213, "highest_NQR_line_MHz": 35.1}}}, "ground_state": {"method": "r²SCAN", "program": "our DFT code", "energy_above_hull_meV_per_atom": 0, "magnetic_order": "none"}, "notes_on_the_results": {"notes": ["By Löwdin's projections, In1's p orbital along the axis of Vzz holds 0.80 electrons, and the two across it 0.69 each on average; In2's p orbital along the axis of Vzz holds 0.64 electrons, and the two across it 0.76 each on average. These counts move charge from anions to cations, so they compare only between sites with like neighbours, and to about 0.03 electron. In our tests an imbalance of under 0.2 electron followed the gradient poorly.", "The gradient at Pd1, Pd2 and Pd3 is what is left of large parts that cancel. In our repeats of gradients over 0.3 × 10²¹ V/m² that passed our other checks, our DFT code's and VASP's sizes differed by over a quarter at 3 of 36 sites of Pd and 12 of 55 of Pt.", "At La, Pd1, Pd2 and Pd3, a coarser mesh of k-points may change the gradient by up to a quarter, or by 0.04 × 10²¹ V/m² where it is small."]}, "run_times": {"this_property": ["Our DFT code, r²SCAN single point with electric field gradients, 2 runs (24 atoms): 23 s (192 k-points) and 71 s (400 k-points) on 16 vCPUs.", "Our DFT code, r²SCAN single point (24 atoms, 192 k-points): 67 s on 16 vCPUs (Intel Xeon).", "Together these used 43 vCPU-minutes."]}}